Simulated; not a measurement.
{"formula": "KZnMnBr5", "space_group": "C2/c", "property": "relaxed structure and formation energy", "method": {"name": "r²SCAN+U+rVV10 (U = 1.7 eV on Mn)", "program": "dft", "known_error": "On oxides and halides with a U in our tests, it missed measured formation enthalpies by 0.03 eV per atom and volumes by 2% on average. Its competing phases and elements may have used any of our builds. Put on one zero, their energies agreed within 0.13 meV per atom in nine of ten, but about one magnetic run in fifty ended in another state."}, "notes": ["A learned potential took the relaxation's first steps, and DFT finished it. No distortion of lower symmetry was looked for, except any that an order of spins or orbitals brings, so the crystal may be unstable against one.", "The hull is built from a list of measured and predicted phases of these elements, in the same method. Most of those were relaxed by a learned potential and then loosely by DFT, which in a few left the potential's cell as it was.", "The energies of the metals with a U, and of O₂, F₂ and Cl₂, each have a shift that is fitted to measured formation enthalpies.", "A label such as Br1 counts that element's sites, in the structure's order.", "The formation energy is relative to bcc K, hcp Zn, Mn's fitted energy and solid Br₂.", "Our list of phases has no other structure of this formula, so none was compared.", "Its gap is called direct or indirect in the zone of the magnetic cell, which is twice as large as the crystal's primitive cell and folds its bands.", "In our tests on five chlorides and bromides, the gap in r²SCAN with a U was up to 1.5 eV too narrow.", "r²SCAN+U+rVV10 can choose the wrong magnetic order, or give one to a crystal that really has none."], "values": {"formation_energy_eV_per_atom": -1.338, "energy_above_hull_meV_per_atom": 24, "band_gap_eV": 3.66, "gap_is_direct": false, "least_direct_gap_eV": 3.81, "density_g_per_cm3": 3.89, "volume_Å3_per_atom": 29.83, "magnetic_order": "antiferromagnetic", "kind_of_order_is_decided_in_this_method": true, "net_moment_μB_per_formula_unit": 0.0, "dimensions_of_bonding": 3, "is_polar": false, "nearest_neighbours_Å": {"Zn–Br": 2.4, "Mn–Br": 2.58, "K–Br": 3.22}, "neighbours": {"K": "9 Br at 3.22 to 3.98 Å and 1 Zn at 3.99 Å", "Zn": "4 Br (2 at 2.40 and 2 at 2.43 Å) [ZnBr₄ tetrahedron, angles 102 to 114°]", "Mn": "6 Br (2 at 2.58, 2 at 2.73 and 2 at 2.80 Å) [MnBr₆ octahedron, angles 84 to 96°]", "Br1": "2 Mn at 2.58 Å (137° apart) and 1 K at 3.23 Å", "Br2": "1 Zn at 2.40 Å, 1 Mn at 2.73 Å (Zn–Br–Mn 120°) and 2 K at 3.22 and 3.67 Å", "Br3": "1 Zn at 2.43 Å, 1 Mn at 2.80 Å (Zn–Br–Mn 132°) and 2 K at 3.30 and 3.98 Å"}, "lowest_mixture_of_other_formulas": [{"formula": "KMnBr3", "space_group": "Pnma", "share_of_atoms": 0.625, "formation_energy_eV_per_atom": -1.572, "structure_is_from": "the Materials Project"}, {"formula": "ZnBr2", "space_group": "I4_1/acd", "share_of_atoms": 0.375, "formation_energy_eV_per_atom": -1.011, "structure_is_from": "the Materials Project"}], "energy_above_that_mixture_meV_per_atom": 24}, "structure": {"cell": {"a": 9.016, "b": 11.936, "c": 9.579, "beta": 112.19}, "sites": [["K", "4e", 0, 0.3506, 0.25], ["Zn", "4e", 0, 0.6852, 0.25], ["Mn", "4a", 0, 0, 0], ["Br", "4e", 0, 0.0799, 0.25], ["Br", "8f", 0.1225, 0.2047, 0.6134], ["Br", "8f", 0.1874, 0.4294, 0.9473]], "relaxed_in": "r²SCAN+U+rVV10 (U = 1.7 eV on Mn)", "before_relaxation": {"source": "a calculated one from the Alexandria database", "space_group": "C2/c", "cell": {"a": 9.24, "b": 12.187, "c": 9.798, "beta": 112.85}, "sites": [["K", "4e", 0, 0.3441, 0.25], ["Zn", "4e", 0, 0.6861, 0.25], ["Mn", "4a", 0, 0, 0], ["Br", "4e", 0, 0.0727, 0.25], ["Br", "8f", 0.1139, 0.2035, 0.6087], ["Br", "8f", 0.1903, 0.4326, 0.9373]]}}, "notes_on_the_results": {"notes": ["Through its 4 Br, Zn shares corners with 4 Mn. Through its 6 Br, Mn shares corners with 4 Zn and 2 Mn (Mn–Br–Mn 137°). That count leaves out K.", "Occupations of the d shells' natural orbitals, out of 1 for each spin, with U = 1.7 eV on Mn: Mn, majority 1.00 × 4, 0.99 and minority 0.11, 0.08, 0.03 × 2, 0.02."]}, "run_times": {"relaxation_and_ground_state": ["The learned potential PET-OMat, first guess at the structure, which DFT may not use (16 atoms): 7 s on 4 vCPUs (AMD EPYC).", "r²SCAN+U+rVV10 single point, 12 runs (spin-polarised): from 6 s (16 atoms, 3×3×3 k-mesh, light settings) to 41 s (32 atoms, 48 k-points) on 16 vCPUs, summing to 3.4 min.", "r²SCAN+U+rVV10 relaxation (16 atoms, 3×3×3 k-mesh, spin-polarised, 5 steps): 22 s on 16 vCPUs (Intel Xeon).", "r²SCAN+U+rVV10 single point with band energies, 3 runs (32 atoms, 48 k-points, spin-polarised): from 69 s (bands at 17 k-points) to 2.3 min (bands at 27 k-points) on 16 vCPUs (Intel Xeon), summing to 5.6 min.", "Together these used 2.5 vCPU-hours."]}}